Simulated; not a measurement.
{"formula": "Ca4GdO(BO3)3", "space_group": "Cm", "property": "the electronic and static permittivities, Born charges and optical vibrations at Γ", "method": {"name": "the dielectric response, starting from the crystal as relaxed in PBEsol", "program": "our DFT code", "run_in": "PBEsol", "as_run": ["Our DFT code calculated the response to a field and the vibrations at Γ by perturbation theory in PBEsol, for the relaxed crystal, in its magnetic order and averaged over that order's domains."], "by_quantity": ["birefringence: PBEsol, of the electrons alone, at long wavelengths; in size", "refractive index: PBEsol, of the electrons alone, at long wavelengths"], "in_general": "Perturbation theory gives the electronic permittivity and, except in most magnets, the Born charges. Where it can't take the ground state's functional, another stands in. Harmonic vibrations give the ions' part. Against measurements, r²SCAN's electronic permittivity was typically 5% off (HSE06's 2%), at worst 31% high or 66% low, and the top frequency 3%. Across 120 crystals, r²SCAN's static permittivity was typically 4% off below 20, and 21% above. Our DFT code gives the electrons' response and force constants. A repeat uses VASP. Our own scripts take slopes where runs give only forces or Berry phases, impose symmetry and sum rules, find the modes, and apply Gonze and Lee's formulas."}, "notes": ["Our DFT code calculated the response to a field and the vibrations at Γ by perturbation theory in PBEsol, for the relaxed crystal, in its magnetic order and averaged over that order's domains."], "structure": {"cell": {"a": 8.044, "b": 15.937, "c": 3.533, "beta": 101.22}, "sites": [["Ca", "4b", 0, 0.1126, 0], ["Ca", "4b", 0.1226, 0.3175, 0.3304], ["Gd", "2a", 0.3588, 0, 0.6729], ["B", "2a", 0.7335, 0, 0.3734], ["B", "4b", 0.3089, 0.1945, 0.7554], ["O", "2a", 0.1855, 0, 0.0931], ["O", "2a", 0.5581, 0, 0.276], ["O", "4b", 0.1505, 0.1719, 0.556], ["O", "4b", 0.3201, 0.4248, 0.4218], ["O", "4b", 0.3273, 0.2696, 0.9517], ["O", "4b", 0.4477, 0.1425, 0.754]], "relaxed_in": "PBEsol", "starting_structure": "a measured one from the Crystallography Open Database"}, "values": {"electronic_permittivity": 3.31, "static_permittivity": 11.4, "refractive_index": 1.82, "birefringence": 0.034, "lowest_optical_vibration_at_Γ_in_cm⁻¹": 37, "highest_vibration_at_Γ_without_the_longitudinal_shift_in_cm⁻¹": 1333, "highest_vibration_at_Γ_with_the_longitudinal_shift_in_cm⁻¹": 1340}, "notes_on_the_results": {"notes": ["Electronic permittivity ε∞, with the ions held: 3.33 along b, and from 3.24 to 3.36 in the plane of a and c, with a mean of 3.31. Well below the gap and above the vibrations, the mean gives a refractive index of 1.820, and the birefringence is 0.034.", "Born charges in e, as means over directions, with their range over an element's sites: Ca +2.41 to +2.47, Gd +3.77, B +1.92 to +2.10, O −2.38 to −1.87.", "Static permittivity, with the ions free and the cell held: 13.1 along b, and from 9.31 to 11.9 in the plane of a and c, with a mean of 11.4. Of the 8.14 that the ions add to the mean, 1.29 comes from the vibration at 127 cm⁻¹ (kinetic energy 50% O and 38% Ca), 0.82 from that at 312 cm⁻¹ (56% O and 36% Ca) and 0.74 from that at 244 cm⁻¹ (75% O and 13% Ca). The lowest vibration that adds 0.1 or more is at 92 cm⁻¹ (52% Gd, 27% O and 18% Ca), and adds 0.41. The polar vibrations' mean frequency, weighted by what each adds and taken over inverse squares, is 177 cm⁻¹. That leaves out those under 92 cm⁻¹, which together add only 0.04.", "Optical vibrations at Γ, without the longitudinal shift, run from 37 to 1333 cm⁻¹, and number 51. The lowest one's kinetic energy is 50% O, 28% Ca and 22% Gd, and the highest one's 70% B and 30% O. With the field that a long polar wave brings, the highest frequency in any direction is 1340 cm⁻¹."]}, "run_times": {"this_calculation": ["Our DFT code, PBEsol DFPT Γ-point phonons, permittivity and Born charges with their ground state (36 atoms, 36 k-points, spin-polarised): 69 min on 16 vCPUs (AMD EPYC)."]}}